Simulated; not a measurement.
{"title": "N in place of Si, by its depth in Si(001)-2×1, strained by +3.0% in its plane", "sort": "surface segregation", "process": "epitaxy on Si from the vapour, or its doping, pretreatment or contamination", "equation": "N (deep) + Si (shallow) → N (shallow) + Si (deep)", "surface": "Si(001)-2×1, strained by +3.0% in its plane: rows of dimers, eight to a cell. It is clean.", "series": [{"series": "surface segregation, as the dopant changes (crystal: Si; face: (001)-2×1; cover: none; strain: strained by +3.0% in its plane)", "what_changes": "the dopant", "here": "N"}, {"series": "surface segregation, as the strain changes (dopant: N; crystal: Si; face: (001)-2×1; cover: none)", "what_changes": "the strain", "here": "strained by +3.0% in its plane"}, {"series": "surface segregation, as the cover changes (dopant: N; crystal: Si; face: (001)-2×1; strain: strained by +3.0% in its plane)", "what_changes": "the cover", "here": "none"}], "method": {"slab": "The slab has 14 atomic layers, and was built, before its strain, at the bulk's r²SCAN+rVV10 lattice constants. Its lowest two layers are held, as is the underside's ending of H. The top's reconstruction and cover were chosen, and weren't tested against others. The dopant was relaxed from the lattice's sites, and from those with four neighbours in the lattice also with one bond stretched. No other form, such as an interstitial, was searched for. For this record DFT relaxed all but the 64 held atoms of the slab's 256 (Si₂₂₃NH₃₂), in a periodic cell of 15.84 by 15.84 Å at 90° (2.51 nm²) that is 30 Å high.", "dft": "Plane-wave PAW DFT in our DFT code, with a cutoff of 510 eV (around which the plane waves fade out), the single k-point (0.25, 0.25), Gaussian smearing of 0.02 eV and a dipole correction. Structures were converged on r²SCAN+rVV10's own forces, to 0.03 eV/Å unless a doubt says otherwise, by our optimiser, in which a learned potential only chooses the next point. Each energy is then a single point with a search for lower electronic states, magnetic ones included. The values in HSE06-D3(BJ), rev-vdW-DF2 and RPBE are such single points on r²SCAN+rVV10's structures, and not those methods' own minima or saddles. RPBE has no dispersion term, so can put a state that dispersion binds, as it does a large adsorbed molecule, far too high.", "search": "Each slab was relaxed by DFT from the built lattice, with no search for rebuilt forms, so a lower form may exist.", "warnings": "The optimiser's points go through the program's interface for dynamics, which can warn of a trajectory's energy whenever the search jumps to an unrelated structure. A real change of electronic state at a given structure shows against its single point, and is then listed as a doubt."}, "known_errors": ["This sort of step missed our check against measurements. Against 6 measured segregation enthalpies on Si(001) and Ge(001), r²SCAN+rVV10 was off by 0.29 eV on average (53% of their mean size), and too low in 4. On the same structures the error was 0.30 eV (53%) in HSE06-D3(BJ), 0.26 eV (47%) in rev-vdW-DF2, 0.28 eV (51%) in RPBE. Of 9 differences over 0.3 eV between those cases, r²SCAN+rVV10 had the right sign in 8, and was off by 0.39 eV (72%) on average. The references are all one laboratory's, from growth that may not have reached equilibrium, and no compound was checked.", "On our structures, mostly of non-metals, VASP's single points repeated 133 of r²SCAN+rVV10's barriers to 0.008 eV on average (1% of their mean size), and 159 reaction energies to 0.012 eV (1%). A finer k-mesh moved such values by under 0.01 eV on average (under 1%), and by 0.17 eV at most.", "Segregation energies can depend more on the k-mesh than that average, where the dopant gives a carrier. A dopant can also give its carrier to the surface's own states, and its energy then needn't have levelled off by the deep reference's layer.", "Energies are electronic ones, extrapolated to no smearing, with no zero-point, thermal or entropy terms and no spin–orbit coupling. They hold for this slab and coverage, and the slab's size wasn't varied for this case."], "doubts": ["Some of these results are doubtful; see the notes after them."], "values": [{"quantity": "segregation energy to the top atomic layer", "definition": "The neutral slab's energy with the N atom there, less that with it in the ninth atomic layer, so it's negative where the shallower site is favoured. There is one N atom to 251 Å² of the face, so neither state is the dilute bulk's.", "eV": {"r²SCAN+rVV10": -2.46, "HSE06-D3(BJ)": -2.31, "rev-vdW-DF2": -2.29, "RPBE": -2.31}, "agreement": "The slab's 3 methods with dispersion agree on the sign, and span 0.17 eV, or 7% of r²SCAN+rVV10's value. RPBE, without dispersion, has the same sign as r²SCAN+rVV10."}, {"quantity": "segregation energy to the second atomic layer", "definition": "As for the value before, at this site.", "eV": {"r²SCAN+rVV10": -1.19}}, {"quantity": "segregation energy to the third atomic layer (between the dimer rows)", "definition": "As for the value before, at this site.", "eV": {"r²SCAN+rVV10": 0.05, "HSE06-D3(BJ)": 0.11, "rev-vdW-DF2": -0.04, "RPBE": -0.1}, "agreement": "The slab's 3 methods with dispersion disagree on the sign, and span 0.15 eV. RPBE, without dispersion, has the opposite sign to r²SCAN+rVV10."}, {"quantity": "segregation energy to the third atomic layer (under a dimer row)", "definition": "As for the value before, at this site.", "eV": {"r²SCAN+rVV10": -2.05, "HSE06-D3(BJ)": -1.93, "rev-vdW-DF2": -2.13, "RPBE": -2.16}, "agreement": "The slab's 3 methods with dispersion agree on the sign, and span 0.20 eV, or 10% of r²SCAN+rVV10's value. RPBE, without dispersion, has the same sign as r²SCAN+rVV10."}, {"quantity": "segregation energy to the fourth atomic layer (between the dimer rows)", "definition": "As for the value before, at this site.", "eV": {"r²SCAN+rVV10": 0.11, "HSE06-D3(BJ)": 0.19, "rev-vdW-DF2": 0.03, "RPBE": -0.01}, "agreement": "The slab's 3 methods with dispersion agree on the sign, and span 0.16 eV, or 145% of r²SCAN+rVV10's value."}, {"quantity": "segregation energy to the fourth atomic layer (under a dimer row)", "definition": "As for the value before, at this site.", "eV": {"r²SCAN+rVV10": -1.86, "HSE06-D3(BJ)": -1.61, "rev-vdW-DF2": -1.75, "RPBE": -1.88}, "agreement": "The slab's 3 methods with dispersion agree on the sign, and span 0.25 eV, or 13% of r²SCAN+rVV10's value. RPBE, without dispersion, has the same sign as r²SCAN+rVV10."}, {"quantity": "segregation energy to the sixth atomic layer", "definition": "As for the value before, at this site.", "eV": {"r²SCAN+rVV10": 0.12, "HSE06-D3(BJ)": 0.19, "rev-vdW-DF2": -0.19, "RPBE": -0.14}, "agreement": "The slab's 3 methods with dispersion disagree on the sign, and span 0.38 eV, or 317% of r²SCAN+rVV10's value. RPBE, without dispersion, has the opposite sign to r²SCAN+rVV10."}], "notes": ["HSE06-D3(BJ)'s values are less sure, since the program warned of the state “N in the top atomic layer”, the state “N in the second atomic layer”, the state “N in the third atomic layer (between the dimer rows)”, the state “N in the third atomic layer (under a dimer row)”, the state “N in the fourth atomic layer (between the dimer rows)”, the state “N in the fourth atomic layer (under a dimer row)”, the state “N in the sixth atomic layer” and the state “N in the ninth atomic layer” (dispersion reference change, gap may close)."], "states": {"about": "All of these are r²SCAN+rVV10's, unless a key names another method. An atom's number is its place in the cell, and a bonded neighbour is any atom within about 1.3 times the sum of the covalent radii, which at a saddle can be a mere contact. Bader's charges are left out where their basins were doubtful, and on a slab with covalent bonds between like atoms, where their signs can mislead. Löwdin's are on another scale, and are too positive by the electrons that their orbitals miss, as their mean shows. Atoms' moments are Hirshfeld's. A slab's gap and edges are those of the whole thin slab at its k-points, surface states and underside included, so they aren't the material's own. Those points omit Γ, so they can overstate even the slab's gap, and serve only to compare states. The dipole is the whole cell's, and is positive where its positive end is on top.", "each": [{"state": "N in the top atomic layer", "formula": "Si₂₂₃NH₃₂", "forms_relaxed_by_dft": 2, "bonded_neighbours_Å": {"N11": "Si12 1.82, Si23 1.83, Si27 1.83"}, "loewdin_charges_e": {"N11": -0.86, "mean of all atoms": 0.04}, "moments_muB": {"cell": 1.0, "Si6": -0.46, "Si12": 0.42, "Si3": 0.41, "Si5": 0.34}, "gap_eV": {"r²SCAN+rVV10": 0.39, "HSE06-D3(BJ)": 0.6}, "band_edges_from_the_vacuum_eV": {"r²SCAN+rVV10": {"highest_filled": -5.01, "lowest_empty": -4.62}, "HSE06-D3(BJ)": {"highest_filled": -5.08, "lowest_empty": -4.48}}, "dipole_e_Å": -0.16, "positions_Å": "N11 8.81 7.92 23.39; Si12 10.60 7.92 23.67; Si23 8.18 6.30 22.82; Si27 8.17 9.54 22.82"}, {"state": "N in the second atomic layer", "formula": "Si₂₂₃NH₃₂", "forms_relaxed_by_dft": 5, "bonded_neighbours_Å": {"N23": "Si11 1.78, Si7 1.78, Si39 1.85"}, "loewdin_charges_e": {"N23": -0.89, "mean of all atoms": 0.04}, "moments_muB": {"cell": 1.0, "Si38": 0.53}, "gap_eV": {"r²SCAN+rVV10": 0.26, "HSE06-D3(BJ)": 0.58}, "band_edges_from_the_vacuum_eV": {"r²SCAN+rVV10": {"highest_filled": -5.08, "lowest_empty": -4.82}, "HSE06-D3(BJ)": {"highest_filled": -5.21, "lowest_empty": -4.63}}, "dipole_e_Å": -0.29, "positions_Å": "Si7 9.19 4.32 23.14; Si11 9.20 7.66 23.33; N23 8.83 6.02 22.74; Si39 10.13 6.03 21.44"}, {"state": "N in the third atomic layer (between the dimer rows)", "formula": "Si₂₂₃NH₃₂", "forms_relaxed_by_dft": 3, "bonded_neighbours_Å": {"N38": "Si22 1.82, Si58 1.86, Si54 1.86"}, "loewdin_charges_e": {"N38": -0.86, "mean of all atoms": 0.04}, "moments_muB": {"cell": 1.0, "Si23": 0.46, "Si5": -0.43, "Si15": 0.35, "Si16": -0.34}, "gap_eV": {"r²SCAN+rVV10": 0.36, "HSE06-D3(BJ)": 0.57}, "band_edges_from_the_vacuum_eV": {"r²SCAN+rVV10": {"highest_filled": -5.05, "lowest_empty": -4.69}, "HSE06-D3(BJ)": {"highest_filled": -5.12, "lowest_empty": -4.55}}, "dipole_e_Å": -0.24, "positions_Å": "Si22 4.03 6.02 22.35; N38 5.43 5.96 21.20; Si54 5.80 4.31 20.41; Si58 5.82 7.59 20.39"}, {"state": "N in the third atomic layer (under a dimer row)", "formula": "Si₂₂₃NH₃₂", "forms_relaxed_by_dft": 3, "bonded_neighbours_Å": {"N39": "Si59 1.83, Si55 1.89, Si23 2.05, Si24 2.07"}, "loewdin_charges_e": {"N39": -0.79, "mean of all atoms": 0.04}, "moments_muB": {"cell": 1.0, "Si2": 0.16, "Si5": 0.15, "Si13": 0.15, "Si10": 0.14}, "gap_eV": {"r²SCAN+rVV10": 0.25, "HSE06-D3(BJ)": 0.4}, "band_edges_from_the_vacuum_eV": {"r²SCAN+rVV10": {"highest_filled": -4.92, "lowest_empty": -4.67}, "HSE06-D3(BJ)": {"highest_filled": -4.88, "lowest_empty": -4.48}}, "dipole_e_Å": -0.42, "positions_Å": "Si23 8.34 6.16 22.46; Si24 11.49 6.03 22.43; N39 9.90 6.19 21.12; Si55 9.78 4.43 20.46; Si59 9.89 7.75 20.15"}, {"state": "N in the fourth atomic layer (between the dimer rows)", "formula": "Si₂₂₃NH₃₂", "forms_relaxed_by_dft": 3, "bonded_neighbours_Å": {"N58": "Si42 1.84, Si74 1.86, Si75 1.86"}, "loewdin_charges_e": {"N58": -0.86, "mean of all atoms": 0.04}, "moments_muB": {"cell": 1.0, "Si13": 0.46, "Si38": 0.45, "Si12": -0.42, "Si11": 0.32}, "gap_eV": {"r²SCAN+rVV10": 0.37, "HSE06-D3(BJ)": 0.54}, "band_edges_from_the_vacuum_eV": {"r²SCAN+rVV10": {"highest_filled": -5.04, "lowest_empty": -4.67}, "HSE06-D3(BJ)": {"highest_filled": -5.08, "lowest_empty": -4.54}}, "dipole_e_Å": -0.24, "positions_Å": "Si42 5.94 9.64 21.23; N58 5.94 8.39 19.89; Si74 4.35 8.05 18.98; Si75 7.54 8.04 18.99"}, {"state": "N in the fourth atomic layer (under a dimer row)", "formula": "Si₂₂₃NH₃₂", "forms_relaxed_by_dft": 3, "bonded_neighbours_Å": {"N59": "Si39 1.82, Si75 1.84, Si76 1.84"}, "loewdin_charges_e": {"N59": -0.88, "mean of all atoms": 0.04}, "moments_muB": {"cell": 1.0, "Si5": 0.46, "Si11": 0.35, "Si6": -0.28}, "gap_eV": {"r²SCAN+rVV10": 0.3, "HSE06-D3(BJ)": 0.44}, "band_edges_from_the_vacuum_eV": {"r²SCAN+rVV10": {"highest_filled": -4.99, "lowest_empty": -4.68}, "HSE06-D3(BJ)": {"highest_filled": -4.98, "lowest_empty": -4.54}}, "dipole_e_Å": -0.27, "positions_Å": "Si39 9.90 6.20 21.03; N59 9.90 7.53 19.79; Si75 8.26 7.83 19.01; Si76 11.55 7.83 19.01"}, {"state": "N in the sixth atomic layer", "formula": "Si₂₂₃NH₃₂", "forms_relaxed_by_dft": 3, "bonded_neighbours_Å": {"N87": "Si102 2.01, Si75 2.04, Si103 2.07, Si71 2.07"}, "loewdin_charges_e": {"N87": -0.73, "mean of all atoms": 0.04}, "moments_muB": {"cell": 1.0, "Si2": 0.42, "Si1": -0.31, "Si3": 0.15, "Si8": 0.13}, "gap_eV": {"r²SCAN+rVV10": 0.17, "HSE06-D3(BJ)": 0.27}, "band_edges_from_the_vacuum_eV": {"r²SCAN+rVV10": {"highest_filled": -5.0, "lowest_empty": -4.82}, "HSE06-D3(BJ)": {"highest_filled": -4.95, "lowest_empty": -4.68}}, "dipole_e_Å": -0.62, "positions_Å": "Si71 7.87 4.23 18.67; Si75 7.90 7.64 18.66; N87 7.87 5.95 17.51; Si102 6.22 5.94 16.37; Si103 9.63 5.94 16.42"}, {"state": "N in the ninth atomic layer", "formula": "Si₂₂₃NH₃₂", "forms_relaxed_by_dft": 3, "bonded_neighbours_Å": {"N139": "Si122 1.84, Si151 1.87, Si155 1.87"}, "loewdin_charges_e": {"N139": -0.86, "mean of all atoms": 0.04}, "moments_muB": {"cell": 1.0, "Si123": 0.48, "Si7": 0.43, "Si13": -0.43, "Si14": 0.35}, "gap_eV": {"r²SCAN+rVV10": 0.4, "HSE06-D3(BJ)": 0.63}, "band_edges_from_the_vacuum_eV": {"r²SCAN+rVV10": {"highest_filled": -5.07, "lowest_empty": -4.67}, "HSE06-D3(BJ)": {"highest_filled": -5.16, "lowest_empty": -4.53}}, "dipole_e_Å": -0.22, "positions_Å": "Si122 6.16 7.92 14.52; N139 7.45 7.92 13.21; Si151 7.81 6.29 12.37; Si155 7.81 9.55 12.37"}]}, "notes_on_the_results": {"doubts": ["In at least one state a bare dimer is flat, with opposed spins, where the clean face's are buckled. ", "As DFT relaxed the state “N in the third atomic layer (under a dimer row)”, Si3–Si35 and Si7–Si55 formed, and Si35–Si55 parted.", "As DFT relaxed the state “N in the fourth atomic layer (under a dimer row)”, Si15–Si43 formed.", "As DFT relaxed the state “N in the sixth atomic layer”, Si75–N87 formed.", "The slab is bonded otherwise in the state “N in the top atomic layer” than in “N in the ninth atomic layer” (Si123–Si139 formed), so the energy between them includes that rebuilding.", "The slab is bonded otherwise in the state “N in the second atomic layer” than in “N in the ninth atomic layer” (Si123–Si139 formed, and N23–Si38 parted), so the energy between them includes that rebuilding.", "The slab is bonded otherwise in the state “N in the third atomic layer (between the dimer rows)” than in “N in the ninth atomic layer” (Si123–Si139 formed, and Si23–N38 parted), so the energy between them includes that rebuilding.", "The slab is bonded otherwise in the state “N in the third atomic layer (under a dimer row)” than in “N in the ninth atomic layer” (Si3–Si35, Si4–Si35, Si7–Si55, Si12–Si43 and Si123–Si139 formed, and Si35–Si55 parted), so the energy between them includes that rebuilding.", "The slab is bonded otherwise in the state “N in the fourth atomic layer (between the dimer rows)” than in “N in the ninth atomic layer” (Si123–Si139 formed, and Si38–N58 parted), so the energy between them includes that rebuilding.", "The slab is bonded otherwise in the state “N in the fourth atomic layer (under a dimer row)” than in “N in the ninth atomic layer” (Si15–Si43 and Si123–Si139 formed, and Si43–N59 parted), so the energy between them includes that rebuilding.", "The slab is bonded otherwise in the state “N in the sixth atomic layer” than in “N in the ninth atomic layer” (Si123–Si139 formed), so the energy between them includes that rebuilding.", "In the state “N in the second atomic layer”, N23–Si38 has opened to 3.31 Å, so the dopant doesn't have all of that site's bonds.", "The single point of the state “N in the top atomic layer” has a force of 0.39 eV/Å, where the run that made its structure had 0.03.", "The program warned of the electronic state or energy of the state “N in the third atomic layer (between the dimer rows)” (changed order, unconfirmed state).", "The single point of the state “N in the fourth atomic layer (between the dimer rows)” has a force of 0.35 eV/Å, where the run that made its structure had 0.02.", "The single point of the state “N in the fourth atomic layer (under a dimer row)” has a force of 0.34 eV/Å, where the run that made its structure had 0.02."]}, "run_times": ["a run of our DFT code that needed more memory, 25 runs (256 atoms): 1,227 to 6,469 s each on 16 vCPUs (AMD EPYC, Intel Xeon).", "r²SCAN+rVV10 relaxation in our DFT code, with the learned potential PET-MAD choosing the steps, 25 runs (256 atoms): 780 to 7,649 s each on 32 vCPUs (AMD EPYC, Intel Xeon).", "r²SCAN+rVV10 single point in our DFT code, with a search for lower electronic states, 29 runs (256 atoms): 530 to 2,157 s each on 16 vCPUs (AMD EPYC, Intel Xeon).", "r²SCAN+rVV10 relaxation in our DFT code, with the learned potential PET-MAD choosing the steps, 4 runs (256 atoms): 346 to 1,923 s each on 16 vCPUs (AMD EPYC, Intel Xeon).", "rev-vdW-DF2 single point in our DFT code, with a search for lower electronic states, 8 runs (256 atoms): 262 to 2,824 s each on 16 vCPUs (AMD EPYC, Intel Xeon).", "RPBE single point in our DFT code, with a search for lower electronic states, 8 runs (256 atoms): 306 to 2,358 s each on 16 vCPUs (AMD EPYC, AMD EPYC 9755, Intel Xeon).", "HSE06-D3(BJ) single point in our DFT code, with a search for lower electronic states, 8 runs (256 atoms): 42 to 62 s each on one H100."]}